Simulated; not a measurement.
{"formula": "NaTl2RuF6", "space_group": "Fm-3m", "property": "refractive index and optical absorption", "method": {"name": "r²SCAN by independent particles, moved to HSE06's gap, without excitons, local fields, phonons or spin–orbit coupling", "program": "dft", "known_error": "We have no test on magnets, and in our tests on 54 other crystals with direct gaps over 1.2 eV, it missed the refractive index measured below the gap by 3% on average."}, "notes": ["Spin–orbit coupling, which is left out, may change the gap and this spectrum.", "The onsets share the error of HSE06's gap. In our one test on a magnet of a 4d or 5d metal HSE06's gap was about 2 eV wider than the measured one, and in 44 magnetic insulators of 3d metals it missed by 0.7 eV on average.", "The remaining notes are on the crystal's structure and ground state.", "The magnetic orders were compared without spin–orbit coupling, which is strong on Ru, and can change which is lowest.", "r²SCAN can choose the wrong magnetic order, or give one to a crystal that really has none."], "caution": "Some of these results are doubtful; see the notes after them.", "values": {"refractive_index_at_long_wavelengths": 1.75, "electronic_permittivity": 3.05, "refractive_index_at_589_nm": 1.77, "abbe_number": null, "onset_of_direct_absorption_at_1_per_μm_eV": 4.07, "onset_above_band_gap_eV": 1.38, "onset_of_direct_absorption_at_10_per_μm_eV": 6.68, "direct_absorption_at_589_nm_per_μm": 0, "efficiency_of_an_ideal_solar_cell_0.5_μm_thick_by_direct_absorption_percent": 0.2}, "structure": {"cell": {"a": 8.513}, "sites": [["Na", "4a", 0, 0, 0], ["Tl", "8c", 0.25, 0.25, 0.25], ["Ru", "4b", 0.5, 0.5, 0.5], ["F", "24e", 0.2645, 0, 0]], "relaxed_in": "r²SCAN", "starting_structure": "a calculated one from the Alexandria database"}, "ground_state": {"method": "r²SCAN", "program": "dft", "energy_above_hull_meV_per_atom": 0, "magnetic_order": "antiferromagnetic", "kind_of_order_is_decided_in_this_method": false}, "notes_on_the_results": {"notes": ["Every transition is moved up by 1.85 eV, which makes the least direct gap 2.72 eV, as in HSE06. The band gap in HSE06 is 2.69 eV, and without phonons nothing is absorbed between the two.", "The transition across r²SCAN's least direct gap is forbidden or nearly so: its Kane energy 2|p|²/m is under 0.01 eV. No transition at that point up to 3.0 eV higher has a mean Kane energy of 1 eV.", "Direct absorption that is under 1 per μm, but can still matter in a thick piece, begins at the least direct gap of 2.72 eV.", "The polarisations' onsets lie close together: their spread, from where one reaches 1 per μm to where all do, is 0.03 eV.", "Up to 10 eV, the mean ε₂, smoothed by 0.1 eV, has a peak of 5.9 at 9.4 eV.", "The mean index rises by 0.0175 from 656 to 486 nm, for an Abbe number of 44.1, which doesn't count, since the crystal absorbs at or near those wavelengths.", "Sunlight (AM1.5G) offers 4.1 mA/cm² above the band gap of 2.69 eV, of which a film 500 nm thick on a mirror, with no reflection at its front, absorbs 0.1. With only the radiative loss of a perfect absorber with that gap, a film's efficiency would be 0.2%. That is as uncertain as the absorption near the edge.", "The shift exceeds the gap that it corrects, so the strength of the absorption near the edge is uncertain. Where that absorption is strong, the index is uncertain too, even at long wavelengths. In a magnet one shift for all transitions is crude, and those within an ion's own shell, which colour many such crystals, are missing. Its magnetic order, with its orbitals, has less symmetry than the given structure, and so adds to any difference between polarisations. Domains, or warmth, would average that part out. With Tl, spin–orbit coupling could lower the edge by anything from almost nothing to about 1.2 eV, and no value from this spectrum is corrected for that. If p, d or f levels of Tl form a band edge, spin–orbit coupling mixes them, which can brighten a weak or forbidden transition, though not one that parity forbids.", "The order of its spins splits polarisations that the given structure makes alike, so the spread of the onsets is unsure, and the birefringence may owe something to that order.", "The remaining notes are on the crystal's structure and ground state.", "The magnetic order is undecided, since the lowest states are too close to rank with confidence.", "A distortion to a lower symmetry strains the crystal by up to 1.3% and shifts atoms by up to 0.02 Å, which is averaged out in the structure that is given.", "Without a U, the gap in r²SCAN of a compound with moments on an open d shell can be several times too narrow."]}, "run_times": {"this_property": ["HSE06 single point with band energies (20 atoms, 32 k-points, bands at 1 k-point, spin-polarised): 56 s on 16 vCPUs (Intel Xeon).", "r²SCAN single point with independent-particle optics (20 atoms, 144 k-points, 72-point k-mesh for the optics, 168 bands, k·p interpolation between the k-points, spin-polarised): 2.5 min on 16 vCPUs (Intel Xeon).", "r²SCAN single point with independent-particle optics (20 atoms, 144 k-points, 1 k-point for the optics, 37 empty bands, spin-polarised): 40 s on 16 vCPUs (Intel Xeon).", "Together these used 65 vCPU-minutes."]}}